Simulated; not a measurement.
{"formula": "C2H8Li2N10O3", "space_group": "P-1", "property": "Seebeck coefficient against doping and temperature", "of": {"carriers": "electrons"}, "method": {"name": "Boltzmann equation at a constant relaxation time, on HSE06's bands with spin–orbit coupling, as our own script fitted them to its levels and r²SCAN's", "program": "The DFT code and BoltzTraP2 26.3.1", "known_error": "In our only tests with gaps over 1 eV in r²SCAN, on three oxides and TiCoSb, whose gaps reach 2.2 eV, it fell short of all 14 measured coefficients, typically by a third. Our checks add no k-points between the lines that a note describes, so a value can occasionally be off by several times what they show, above all where many bands cross near an edge, as in a supercell."}, "notes": ["Each mass is that of one parabolic band with as many electrons and the same conductivity or Seebeck coefficient.", "While one sign of carrier conducts, the coefficient depends on how the relaxation time changes with energy, and not on its length. The second set of values has scattering in proportion to the density of states, which in doped crystals missed measurements by more, nearly always falling short, and sometimes had the wrong sign.", "The highest power factor is sought among the dopings of 10¹⁷ to 10²¹ per cm³ that give the coefficient the carriers' own sign, and leave the Fermi level within 0.5 eV of the gap.", "Doping only moves the Fermi level in the static crystal's bands, which is crude at 10²¹ per cm³. Phonon drag and polarons are left out, and whether the crystal can be so doped or so heated isn't calculated.", "The remaining notes are on the crystal's structure and ground state.", "The gap in r²SCAN+rVV10 is typically 20 to 30% too narrow, by our tests."], "caution": "Some of these results are doubtful; see the notes after them.", "values": {"net_doping_per_cm3": [1e+18, 1e+19, 1e+20, 1e+21], "seebeck_coefficient_microvolt_per_K": {"300 K": [-678, -479, -281, -82], "600 K": [-716, -518, -318, -111], "900 K": [-740, -541, -342, -138]}, "seebeck_coefficient_with_scattering_by_density_of_states_microvolt_per_K": {"300 K": [-661, -463, -265, -65], "600 K": [-700, -502, -303, -94], "900 K": [-724, -526, -327, -120]}, "seebeck_coefficient_by_axis_microvolt_per_K": {"best conducting": {"300 K": [-680, -481, -283, -85], "600 K": [-718, -519, -320, -112], "900 K": [-738, -540, -341, -135]}, "second": {"300 K": [-677, -478, -280, -77], "600 K": [-713, -515, -315, -107], "900 K": [-739, -540, -341, -138]}, "third": {"300 K": [-626, -428, -233, -82], "600 K": [-736, -537, -342, -172], "900 K": [-797, -598, -401, -214]}}, "conductivity_over_relaxation_time_1e18_per_ohm_m_s": {"300 K": [0.0049, 0.049, 0.48, 4.1], "600 K": [0.0035, 0.035, 0.34, 2.8], "900 K": [0.0023, 0.023, 0.23, 1.9]}, "conductivity_over_relaxation_time_by_axis_1e18_per_ohm_m_s": {"best conducting": {"300 K": [0.0085, 0.085, 0.84, 7.4], "600 K": [0.0061, 0.061, 0.6, 5.0], "900 K": [0.0042, 0.041, 0.41, 3.3]}, "second": {"300 K": [0.0059, 0.059, 0.58, 4.9], "600 K": [0.0041, 0.041, 0.4, 3.2], "900 K": [0.0027, 0.027, 0.27, 2.2]}, "third": {"300 K": [0.00029, 0.0029, 0.027, 0.15], "600 K": [0.00018, 0.0018, 0.017, 0.14], "900 K": [0.00015, 0.0015, 0.014, 0.13]}}, "fermi_level_above_the_conduction_band_bottom_eV": {"300 K": [-0.15, -0.09, -0.03, 0.06], "600 K": [-0.35, -0.23, -0.11, 0.03], "900 K": [-0.57, -0.39, -0.21, -0.01]}, "conductivity_mass_in_electron_masses": {"300 K": [5.8, 5.8, 5.9, 6.8], "600 K": [8.1, 8.1, 8.3, 10], "900 K": [12, 12, 12, 15]}, "seebeck_mass_in_electron_masses": {"300 K": [4.2, 4.2, 4.0, 2.8], "600 K": [2.8, 2.8, 2.7, 2.1], "900 K": [2.2, 2.2, 2.2, 1.8]}, "highest_power_factor_over_relaxation_time_1e10_W_per_m_K2_s": {"300 K": 4.9, "600 K": 4.9, "900 K": 4.3}, "doping_at_that_power_factor_per_cm3": {"300 K": 3e+20, "600 K": 4e+20, "900 K": 5e+20}, "seebeck_coefficient_at_that_power_factor_microvolt_per_K": {"300 K": -182, "600 K": -197, "900 K": -201}, "gap_of_these_bands_eV": 5.2}, "structure": {"cell": {"a": 6.665, "b": 7.668, "c": 9.929, "alpha": 83.77, "beta": 75.39, "gamma": 66.39}, "sites": [["Li", "2i", 0.0121, 0.361, 0.4263], ["Li", "2i", 0.071, 0.8625, 0.1663], ["C", "2i", 0.2975, 0.1493, 0.1122], ["C", "2i", 0.3192, 0.9457, 0.439], ["O", "2i", 0.1404, 0.5644, 0.7209], ["O", "2i", 0.2213, 0.488, 0.4188], ["O", "2i", 0.321, 0.6122, 0.1452], ["N", "2i", 0.1206, 0.1645, 0.9586], ["N", "2i", 0.1362, 0.0469, 0.6412], ["N", "2i", 0.1587, 0.0993, 0.5068], ["N", "2i", 0.1786, 0.067, 0.0734], ["N", "2i", 0.1996, 0.297, 0.9312], ["N", "2i", 0.2754, 0.8709, 0.6521], ["N", "2i", 0.3155, 0.2923, 0.0258], ["N", "2i", 0.3805, 0.1052, 0.229], ["N", "2i", 0.3922, 0.9326, 0.2958], ["N", "2i", 0.3958, 0.8021, 0.5252], ["H", "2i", 0.1513, 0.4771, 0.8014], ["H", "2i", 0.1977, 0.6582, 0.7341], ["H", "2i", 0.2752, 0.5398, 0.3295], ["H", "2i", 0.3113, 0.5099, 0.0987], ["H", "2i", 0.3568, 0.4, 0.4507], ["H", "2i", 0.4463, 0.6407, 0.0861], ["H", "2i", 0.5074, 0.1458, 0.2328], ["H", "2i", 0.4563, 0.1765, 0.7358]], "relaxed_in": "r²SCAN+rVV10", "starting_structure": "a measured one from the Crystallography Open Database"}, "ground_state": {"method": "r²SCAN+rVV10", "program": "dft", "energy_above_hull_meV_per_atom": 210, "magnetic_order": "none"}, "notes_on_the_results": {"notes": ["The electrons are so heavy that they may hop rather than move in bands, which the calculation assumes.", "The bands are r²SCAN's, corrected by a fit to HSE06's own levels at 37 k-points. Near the edges the fit misses a point that is left out of it by about 1 meV, on average.", "The bands have a gap of 5.20 eV, against a gap of 4.14 eV in r²SCAN with spin–orbit coupling.", "Within 0.3 eV of their bottom, the conduction bands have minima at the zone-boundary point k = (0.5, 0, 0.5) (one valley) and at the zone-boundary point k = (0.5, 0.5, 0) (one valley, 0.21 eV higher). Here k is in the reciprocal axes of the conventional cell. Valleys with a barrier of under 15 meV between them count as one. Where two bands cross, the interpolation can make the crossing look like a valley.", "The sums count the calculated bands' states within 1.2 eV of the band edges, with BoltzTraP2's limit on the Fermi function's argument (fd._FD_XMAX) set to 60. For the second set, our script finds the mean squared velocity at each energy in bins of 0.005 meV, on up to eight randomly shifted k-meshes.", "BoltzTraP2 interpolated the bands from 182 k-points that symmetry leaves distinct, and misses further points near the edges by about 1 meV. The crystal's lattice planes lie up to 9.6 Å apart, so each k-point near a band edge was put on a line of 12 across the zone, at right angles to those planes. As a check, the sums were repeated with lines of half as many, and with a Fourier series that is smoother from one line to the next, each time with other random shifts. That changes the given tables of Seebeck coefficients and conductivities by 3% or less, with a coefficient's size taken as at least 86 μV/K and at most 500.", "The values without an axis are for grains of all orientations side by side. In so low a symmetry the axes are the conductivity's principal ones, which are found anew at each doping and temperature. It can conduct under 5% as well along the third as it does at best, so the coefficient there is of little use."]}, "run_times": {"this_property": ["r²SCAN single point, 2 runs (50 atoms): 9 s (24 k-points) and 19 s (90 k-points) on 16 vCPUs (AMD EPYC).", "r²SCAN single point with band energies, 3 runs (50 atoms, 24 k-points): from 13 s (bands at 30 k-points) to 23 s (bands at 114 k-points) on 16 vCPUs (AMD EPYC), summing to 56 s.", "r²SCAN+SOC single point with band energies, 4 runs (50 atoms, 24 k-points): from 26 s (bands at 7 k-points) to 72 s (bands at 40 k-points) on 16 vCPUs (Intel Xeon), summing to 3.1 min.", "Gaussian-process model of a hybrid's correction to the bands, 3 runs: 1 to 2 s each on 4 vCPUs (AMD EPYC), summing to 4 s.", "HSE06+SOC single point with band energies, 4 runs (50 atoms, 12 k-points, light settings): from 93 s (bands at 6 k-points) to 2.4 min (bands at 9 k-points) on 32 vCPUs (Intel Xeon), summing to 7.8 min.", "r²SCAN+SOC single point with band energies, 2 runs (50 atoms, 24 k-points, bands at 71 k-points): 41 s to 2.3 min each on 16 vCPUs (Intel Xeon).", "BoltzTraP2, band interpolation and Boltzmann transport, 3 runs (50 atoms, 8 bands): from 9 s (92 irreducible k-points) to 11 s (182 irreducible k-points) on 4 vCPUs (Intel Xeon), summing to 29 s.", "BoltzTraP2, band interpolation and search for valleys (50 atoms, 8 bands, 46 irreducible k-points): 2 s on 4 vCPUs (Intel Xeon).", "Together these used 6.2 vCPU-hours."]}}